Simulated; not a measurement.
{"formula": "CaV1.5Cr0.5O4", "space_group": "P2_1/c", "property": "random alloy", "of": {"alloy": "Ca(V1-xCrx)2O4", "x": 0.25}, "method": {"name": "r²SCAN+U (U = 1 eV on Cr and 1 eV on V) on a special quasirandom cell of 56 atoms, at 0 K and without the entropy of mixing; the gap is HSE06's without spin–orbit coupling, from that cell's highest filled level to its lowest empty one", "program": "The DFT code, and icet 4.0 for the arrangement", "known_error": "In our tests on 44 magnetic insulators of 3d metals, HSE06 missed the measured gap, mostly an edge of absorption, by 0.7 eV on average, and was usually too wide."}, "notes": ["The gap is that of one small arrangement, whose outermost levels may lie on a few atoms, so it can differ in a larger cell.", "r²SCAN+U can choose the wrong magnetic order for an end member, or give one to a crystal that really has none.", "The cell holds only 4 Cr atoms, so it is a rough stand-in for a random alloy.", "The distances are means over each shared site's 6 nearest atoms.", "Cr is spread evenly over 2 kinds of site, though real atoms may prefer one.", "The formation energy is relative to fcc Ca, Cr's fitted energy, V's fitted energy and O₂'s fitted energy."], "values": {"band_gap_eV": 2.66, "mixing_energy_meV_per_atom": 0.9, "interaction_parameter_eV_per_shared_site": 0.017, "formation_energy_eV_per_atom": -2.784, "net_spin_moment_μB_per_atom": null, "mean_sizes_of_spin_moments_in_atomic_spheres_μB": {"Cr": 2.42, "V": 1.49}, "density_g_per_cm3": 4.66, "volume_Å3_per_atom": 10.5, "volume_above_vegards_law_percent": 0.0, "mean_nearest_neighbour_distances_Å": {"V–O": 2.04, "Cr–O": 2.02}}, "structure": {"cell": {"a": 3.009, "b": 10.651, "c": 9.18, "beta": 90.62}, "sites": [["Ca", "4e", 0.2417, 0.1548, 0.2446], [{"V": 0.75, "Cr": 0.25}, "4e", 0.2485, 0.1126, 0.5659], [{"V": 0.75, "Cr": 0.25}, "4e", 0.2515, 0.6037, 0.5809], ["O", "4e", 0.2315, 0.2177, 0.9777], ["O", "4e", 0.2514, 0.5726, 0.0806], ["O", "4e", 0.2584, 0.5251, 0.3823], ["O", "4e", 0.2638, 0.6629, 0.791]], "relaxed_in": "r²SCAN+U", "starting_structure": "one between the relaxed CaV2O4 and CaCr2O4, both begun in the structure of CaV2O4, which is a measured one from the Crystallography Open Database"}, "ground_state": {"method": "r²SCAN+U", "program": "dft", "energy_above_hull_meV_per_atom": 1}, "notes_on_the_results": {"notes": ["The cell's spins were started in the antiferromagnetic order that was found for CaV2O4, with its ions' orbitals filled as in the end members. No other start was tried, so a lower state may exist, and a real alloy's spins may be disordered. The mixing energy is taken from each end member's own lowest state, which for CaCr2O4 is antiferromagnetic.", "The cell's net moment of 0.04 μB per atom doesn't count as a value, since it depends on how this one arrangement shares the atoms between the two directions of spin.", "The structure is the supercell's average, in CaV2O4's symmetry, and the atoms lie up to 0.07 Å from its sites. A learned potential took the relaxation's first steps, and DFT finished it."]}, "run_times": {"this_property": ["The learned potential PET-OMat, first guess at the structure, which DFT may not use, 2 runs: 9 s (28 atoms) and 12 s (56 atoms) on 4 vCPUs.", "r²SCAN+U single point, 123 runs (spin-polarised): from 12 s (28 atoms, 32 k-points) to 2.2 min (28 atoms, 56 k-points, light settings) on 16 vCPUs (AMD EPYC), summing to 84 min.", "r²SCAN+U single point, 7 runs (28 atoms): from 11 s (56 k-points, light settings) to 5.2 min (128 k-points, spin-polarised) on 4 vCPUs, summing to 11 min.", "r²SCAN+U single point, 4 runs (spin-polarised): from 4 s (28 atoms, 40 k-points) to 5 s (56 atoms, 72 k-points) on one H100 GPU, summing to 19 s.", "r²SCAN+U search for the lowest filling of the orbitals, 4 runs (spin-polarised, light settings): from 99 s (56 atoms, 4 k-points) to 5.2 min (28 atoms, 10 k-points) on 4 vCPUs, summing to 14 min.", "r²SCAN+U relaxation, 15 runs (spin-polarised): from 25 s (28 atoms, 144 k-points, 2 steps) to 2.9 min (56 atoms, 45 k-points, 9 steps) on 16 vCPUs, summing to 23 min.", "r²SCAN+U relaxation, 2 runs (spin-polarised): 2.5 min (56 atoms, 16 k-points, 10 steps) and 3.4 min (28 atoms, 40 k-points, 9 steps) on 4 vCPUs.", "r²SCAN+U single point, 2 runs (28 atoms, 56 k-points, spin-polarised, light settings): 64 to 85 s each on 16 vCPUs (AMD EPYC).", "r²SCAN+U single point with band energies, 3 runs (56 atoms, 72 k-points, spin-polarised): from 70 s (bands at 19 k-points) to 2.2 min (bands at 69 k-points) on 16 vCPUs (AMD EPYC), summing to 5.0 min.", "r²SCAN+U single point, 91 runs: from 7 s (56 atoms, 24 k-points, spin-polarised, light settings) to 3.8 min (56 atoms, 64 k-points, spin-polarised) on 16 vCPUs, summing to 54 min.", "r²SCAN+U relaxation, 6 runs (spin-polarised): from 31 s (56 atoms, 24 k-points, 5 steps) to 2.1 min (56 atoms, 24 k-points, 6 steps) on 16 vCPUs, summing to 7.7 min.", "r²SCAN+U single point with band energies, 6 runs (56 atoms, spin-polarised): from 20 s (72 k-points, bands at 9 k-points) to 8.8 min (64 k-points, bands at 94 k-points) on 16 vCPUs, summing to 17 min.", "The learned potential PET-OMat, relaxations of the shaken end members, with the choice of their supercell (56 atoms): 45 s on 4 vCPUs (AMD EPYC).", "icet and the learned potential PET-OMat, search for a special quasirandom structure, and its relaxation to start DFT from (56 atoms): 55 s on 4 vCPUs (AMD EPYC).", "r²SCAN+U relaxation, unconverged (56 atoms, 18 k-points, spin-polarised, 6 steps): 5.4 min on 16 vCPUs (Intel Xeon).", "HSE06 single point with band energies (56 atoms, 12 k-points, bands at 4 k-points, spin-polarised): 4.0 min on 32 vCPUs (AMD EPYC).", "Together these used 57 vCPU-hours and 19 s of an H100.", "Its runs, timed or not, include those on its pure end members."]}}